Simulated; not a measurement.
{"formula": "Zr3Pd4Bi2Sb2", "space_group": "I-42m", "property": "elastic stiffness", "method": {"name": "r²SCAN, from the stresses under strains of about 1% with the atoms relaxed, at 0 K", "program": "dft", "known_error": "In our tests of r²SCAN on semiconductors and insulators without moments, the bulk modulus was typically 6% from the measured one (167 crystals), and the shear modulus 4%, mostly too high (57)."}, "notes": ["The constants are the independent ones, in Voigt's notation, with x along a and y in the plane of a and b.", "The first three moduli are a polycrystal's, as Hill's means of Reuss's and Voigt's bounds, and they give the sound speeds and the Debye temperature. The hydrostatic bulk modulus is a single crystal's, in the limit of zero pressure. The minimum conductivity is Cahill's estimate of what vibrations alone would carry in the same solid fully disordered, at high temperature, and isn't the crystal's.", "An elastically stable crystal can still have unstable vibrations.", "The values leave out spin–orbit coupling."], "caution": "The crystal's structure or ground state is in some doubt; see the notes after the results.", "structure": {"cell": {"a": 6.44, "c": 12.498}, "sites": [["Zr", "2a", 0, 0, 0], ["Zr", "4d", 0, 0.5, 0.25], ["Pd", "8i", 0.2362, 0.2362, 0.1255], ["Bi", "4e", 0, 0, 0.2669], ["Sb", "4c", 0, 0.5, 0]], "relaxed_in": "r²SCAN", "starting_structure": "a calculated one from the Open Quantum Materials Database"}, "values": {"bulk_modulus_GPa": 106, "shear_modulus_GPa": 42.0, "young_modulus_GPa": 111, "poisson_ratio": 0.32, "elastically_stable": true, "elastic_constants_GPa": {"C11": 150, "C12": 83.9, "C13": 83.2, "C33": 151, "C44": 47.0, "C66": 52.9}, "density_g_per_cm3": 8.72, "hydrostatic_bulk_modulus_GPa": 106, "bulk_modulus_bounds_GPa": [106, 106], "shear_modulus_bounds_GPa": [41.3, 42.8], "universal_anisotropy_index": 0.18, "bulk_over_shear_modulus": 2.52, "young_moduli_along_x_y_z_GPa": [90.3, 90.3, 92.2], "linear_compressibilities_along_x_y_z_per_TPa": [3.16, 3.16, 3.13], "longitudinal_sound_speed_km_per_s": 4.31, "transverse_sound_speed_km_per_s": 2.2, "mean_sound_speed_km_per_s": 2.46, "debye_temperature_K": 256, "minimum_lattice_thermal_conductivity_W_per_m_K": 0.59}, "ground_state": {"method": "r²SCAN", "program": "dft", "energy_above_hull_meV_per_atom": 10, "magnetic_order": "none"}, "notes_on_the_results": {"notes": ["The remaining notes are on the crystal's structure and ground state.", "Without spin–orbit coupling, a narrow gap in r²SCAN of a compound of Sb, Te, Hg or Tl can be too wide as well as too narrow."]}, "run_times": {"this_property": ["r²SCAN relaxation in a fixed cell for the elastic constants, 5 runs (11 atoms, 200 k-points): from 7 s (1 step) to 24 s (4 steps) on 16 vCPUs (AMD EPYC), summing to 87 s."]}}